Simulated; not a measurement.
{"series": "A free film of a compound in the phase cubic (Fm-3m) with (111) faces, 5 layers of cations thick, at its crystal's own lattice, with 4 × (H2O taken up) on each face of the cell", "what_changes": "the compound", "about": "These values are gathered from the members' own records, and the series may have further members that aren't given here. A pair of members is compared in the methods that have both. The methods disagree on it if two put it in opposite orders, each by more than any stated margin, and it's otherwise too close to tell if one is within that margin. Signs are counted likewise. A percentage is null where the mean size is within the margin. Agreement between methods doesn't show that they're right.", "quantities": [{"quantity": "the film's energy over the compound's usual crystal, against free H2O at 0 K, in meV per cation", "methods_and_checks": ["Single points, in VASP unless another code is named, on r²SCAN+rVV10 structures that the learned potential PET-MAD searched, at 0 K with static nuclei. One-shot HSE06 is HSE06's energy and levels on r²SCAN+rVV10's orbitals, without self-consistency. r²SCAN+rVV10's adsorption energies of water, with no vibrations, against 10 heats measured on oxides' powders: 39% off on average (our mark is 25%), and 10 are too large in size; the changes between them are 59% off (mark 50%), and 26 of 33 go the right way. This missed our marks. r²SCAN+rVV10's adsorption energies of water and ammonia, with no vibrations, against 6 from thermal desorption off single faces of TiO2 and MgO: 24% off on average (our mark is 25%), and 5 are too large in size; the changes between them are 40% off (mark 50%), and 6 of 6 go the right way. This met our marks. r²SCAN+rVV10's surface energies with water, against 7 measured on powders: 62% off on average (our mark is 25%), and 0 are too large in size; the changes between them are 92% off (mark 50%), and 13 of 17 go the right way. This missed our marks. A search with twice the effort, from another seed, found a lower form, by over 0.02 J/m², in 3 of 34 films with an ending or moved ions that keep their phase. The largest gain was 0.09 J/m², or 8% of their mean surface energy. The records give the forms so found, but a film with no such start may have missed as much."], "members": [{"member": "HfO2", "note": "It has left its phase, as it was cut, and its middle fits the tetragonal (P4₂/nmc) crystal.", "r²SCAN+rVV10": 48.0, "r²SCAN": 56.0, "PBEsol": 38.0, "LDA": -69.9, "one-shot HSE06": 102.0}, {"member": "ZrO2", "note": "It has left its phase, as it was cut, and its middle fits the tetragonal (P4₂/nmc) crystal.", "r²SCAN+rVV10": -22.1, "r²SCAN": -11.6, "PBEsol": -18.2, "LDA": -130.8, "one-shot HSE06": 42.9}], "agreement": {"margin": 3.0, "all methods": {"on_each_member's_sign": {"agree": 0, "disagree": 2}, "on_each_pair's_order": {"agree": 1, "disagree": 0}}, "r²SCAN against r²SCAN+rVV10": {"on_each_member's_sign": {"agree": 2, "disagree": 0}, "on_each_pair's_order": {"agree": 1, "disagree": 0}, "mean_difference": 9.25, "mean_absolute_difference_as_percent_of_the_mean_size": 26.4, "mean_absolute_difference_in_changes_between_members_as_percent_of_their_mean_size": 3.6}, "PBEsol against r²SCAN+rVV10": {"on_each_member's_sign": {"agree": 2, "disagree": 0}, "on_each_pair's_order": {"agree": 1, "disagree": 0}, "mean_difference": -3.05, "mean_absolute_difference_as_percent_of_the_mean_size": 19.8, "mean_absolute_difference_in_changes_between_members_as_percent_of_their_mean_size": 19.8}, "LDA against r²SCAN+rVV10": {"on_each_member's_sign": {"agree": 1, "disagree": 1}, "on_each_pair's_order": {"agree": 1, "disagree": 0}, "mean_difference": -113.0, "mean_absolute_difference_as_percent_of_the_mean_size": 323.3, "mean_absolute_difference_in_changes_between_members_as_percent_of_their_mean_size": 13.1}, "one-shot HSE06 against r²SCAN+rVV10": {"on_each_member's_sign": {"agree": 1, "disagree": 1}, "on_each_pair's_order": {"agree": 1, "disagree": 0}, "mean_difference": 59.5, "mean_absolute_difference_as_percent_of_the_mean_size": 169.8, "mean_absolute_difference_in_changes_between_members_as_percent_of_their_mean_size": 15.7}}}, {"quantity": "the film's gap, in eV", "methods_and_checks": ["Single points, in VASP unless another code is named, on r²SCAN+rVV10 structures that the learned potential PET-MAD searched, at 0 K with static nuclei. One-shot HSE06 is HSE06's energy and levels on r²SCAN+rVV10's orbitals, without self-consistency. The crystals' ionisation energies in HSE06, one-shot or self-consistent, against 9 from photoemission on oxides and GaN: 7% off on average (our mark is 10%), and 3 are too large in size; the changes between them are 71% off (mark 50%), and 24 of 27 go the right way. This missed our marks. A search with twice the effort, from another seed, found a lower form, by over 0.02 J/m², in 3 of 34 films with an ending or moved ions that keep their phase. The largest gain was 0.09 J/m², or 8% of their mean surface energy. The records give the forms so found, but a film with no such start may have missed as much. With hydrogen on the faces, the levels depend on which of several nearly tied arrangements is lowest. In 33 of our first 94 watered films with several forms, those within 0.1 eV of each other differed by over 0.5 eV in the vacuum's step, and by up to 1.9 eV, or 30% of an ionisation energy. One-shot gaps are wider than self-consistent ones by 10% in TiO2, 32% in CeO2, and within 5% of them in our other compounds that had both."], "members": [{"member": "HfO2", "note": "It has left its phase, as it was cut, and its middle fits the tetragonal (P4₂/nmc) crystal.", "r²SCAN+rVV10": 4.86, "one-shot HSE06": 5.64}, {"member": "ZrO2", "note": "It has left its phase, as it was cut, and its middle fits the tetragonal (P4₂/nmc) crystal.", "r²SCAN+rVV10": 4.76, "one-shot HSE06": 5.82}], "agreement": {"margin": 0.05, "one-shot HSE06 against r²SCAN+rVV10": {"on_each_member's_sign": {"agree": 2, "disagree": 0}, "on_each_pair's_order": {"agree": 0, "disagree": 1}, "mean_difference": 0.92, "mean_absolute_difference_as_percent_of_the_mean_size": 19.1, "mean_absolute_difference_in_changes_between_members_as_percent_of_their_mean_size": 280.0}}}, {"quantity": "the energy of the change from the bare film, against free H2O at 0 K, in eV for each (H2O taken up)", "methods_and_checks": ["Single points, in VASP unless another code is named, on r²SCAN+rVV10 structures that the learned potential PET-MAD searched, at 0 K with static nuclei. One-shot HSE06 is HSE06's energy and levels on r²SCAN+rVV10's orbitals, without self-consistency. r²SCAN+rVV10's adsorption energies of water, with no vibrations, against 10 heats measured on oxides' powders: 39% off on average (our mark is 25%), and 10 are too large in size; the changes between them are 59% off (mark 50%), and 26 of 33 go the right way. This missed our marks. r²SCAN+rVV10's adsorption energies of water and ammonia, with no vibrations, against 6 from thermal desorption off single faces of TiO2 and MgO: 24% off on average (our mark is 25%), and 5 are too large in size; the changes between them are 40% off (mark 50%), and 6 of 6 go the right way. This met our marks. r²SCAN+rVV10's surface energies with water, against 7 measured on powders: 62% off on average (our mark is 25%), and 0 are too large in size; the changes between them are 92% off (mark 50%), and 13 of 17 go the right way. This missed our marks. A search with twice the effort, from another seed, found a lower form, by over 0.02 J/m², in 3 of 34 films with an ending or moved ions that keep their phase. The largest gain was 0.09 J/m², or 8% of their mean surface energy. The records give the forms so found, but a film with no such start may have missed as much."], "members": [{"member": "HfO2", "note": "It has left its phase, as it was cut, and its middle fits the tetragonal (P4₂/nmc) crystal.", "r²SCAN+rVV10": -1.311, "r²SCAN": -1.191, "PBEsol": -1.129, "LDA": -1.482, "one-shot HSE06": -1.014}, {"member": "ZrO2", "note": "It has left its phase, as it was cut, and its middle fits the tetragonal (P4₂/nmc) crystal.", "r²SCAN+rVV10": -1.288, "r²SCAN": -1.172, "PBEsol": -1.115, "LDA": -1.445, "one-shot HSE06": -1.003}], "agreement": {"margin": 0.03, "all methods": {"on_each_member's_sign": {"agree": 2, "disagree": 0}, "on_each_pair's_order": {"agree": 0, "disagree": 0, "too_close_to_tell": 1}}, "r²SCAN against r²SCAN+rVV10": {"on_each_member's_sign": {"agree": 2, "disagree": 0}, "on_each_pair's_order": {"agree": 0, "disagree": 0, "too_close_to_tell": 1}, "mean_difference": 0.118, "mean_absolute_difference_as_percent_of_the_mean_size": 9.1, "mean_absolute_difference_in_changes_between_members_as_percent_of_their_mean_size": null}, "PBEsol against r²SCAN+rVV10": {"on_each_member's_sign": {"agree": 2, "disagree": 0}, "on_each_pair's_order": {"agree": 0, "disagree": 0, "too_close_to_tell": 1}, "mean_difference": 0.177, "mean_absolute_difference_as_percent_of_the_mean_size": 13.7, "mean_absolute_difference_in_changes_between_members_as_percent_of_their_mean_size": null}, "LDA against r²SCAN+rVV10": {"on_each_member's_sign": {"agree": 2, "disagree": 0}, "on_each_pair's_order": {"agree": 0, "disagree": 0, "too_close_to_tell": 1}, "mean_difference": -0.164, "mean_absolute_difference_as_percent_of_the_mean_size": 12.6, "mean_absolute_difference_in_changes_between_members_as_percent_of_their_mean_size": null}, "one-shot HSE06 against r²SCAN+rVV10": {"on_each_member's_sign": {"agree": 2, "disagree": 0}, "on_each_pair's_order": {"agree": 0, "disagree": 0, "too_close_to_tell": 1}, "mean_difference": 0.291, "mean_absolute_difference_as_percent_of_the_mean_size": 22.4, "mean_absolute_difference_in_changes_between_members_as_percent_of_their_mean_size": null}}}]}